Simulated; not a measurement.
{"formula": "UTeSe", "space_group": "Pnma", "property": "electric field gradients and quadrupole couplings", "method": {"name": "r²SCAN+rVV10", "program": "dft", "known_error": "In our tests on 74 crystals, none a known magnet or with a U, 83 quadrupole couplings lay typically 10% from the measured ones, but small ones can be far off, and in four salts with nearly degenerate d orbitals Fe's Mössbauer splittings were mostly 1.6 to 3 times too large."}, "notes": ["The gradients are for atoms at rest. Vzz is the tensor's principal value of largest size.", "Spin–orbit coupling is left out, which can move the gradients at and beside U and Te. In our tests it moved some heavy elements' by next to nothing, and Bi's in Bi₂Se₃ by over half.", "The remaining notes are on the crystal's structure and ground state.", "A partly filled 5f shell has several states in r²SCAN, and a calculation can end in one that is up to 0.1 eV per atom above the lowest, with another gap and another ranking of the magnetic orders. In our tests, r²SCAN's volumes for metals with moments on uranium ran from 4% too small to 7% too large.", "DFT can miss strong correlation in the 5f bands of uranium, so the real states at the Fermi level may be quite different.", "r²SCAN+rVV10 can give a metal moments that are too large, or that the real one lacks, and can choose the wrong order."], "caution": "Some of these results are doubtful; see the notes after them.", "structure": {"cell": {"a": 7.878, "b": 4.335, "c": 9.234}, "sites": [["U", "4c", 0.2222, 0.25, 0.129], ["Te", "4c", 0.4684, 0.25, 0.8399], ["Se", "4c", 0.3562, 0.25, 0.4307]], "relaxed_in": "r²SCAN+rVV10", "starting_structure": "a calculated one from the Materials Project"}, "values": {"sites": {"U": {"Vzz_1e21_V_per_m2": null}, "Te": {"Vzz_1e21_V_per_m2": -7.66, "asymmetry": 0.46}, "Se": {"Vzz_1e21_V_per_m2": -2.17, "asymmetry": 0.93}}}, "ground_state": {"method": "r²SCAN+rVV10", "program": "dft", "energy_above_hull_meV_per_atom": 0, "magnetic_order": "antiferromagnetic", "kind_of_order_is_decided_in_this_method": false}, "notes_on_the_results": {"notes": ["In 10²¹ V/m², Vzz comes out as −13.2 (asymmetry 0.64) at U. That isn't given as a value, since the f shell may be partly filled, and this calculation can't be relied on for which of its orbitals are filled.", "By Löwdin's projections, Se's p orbital along the axis of Vzz holds 1.48 electrons, and the two across it 1.46 each on average. These counts move charge from anions to cations, so they compare only between sites with like neighbours, and to about 0.03 electron. In our tests an imbalance of under 0.2 electron followed the gradient poorly.", "At Te, a coarser mesh of k-points may change the gradient by up to a quarter, or by 0.04 × 10²¹ V/m² where it is small.", "The gradients are those of the magnetic state, whose order, uneven filling of the orbitals or slight distortion can give a site a gradient or an asymmetry that the structure's symmetry forbids. Where it makes a site's atoms differ, the largest is given. Vzz runs from −2.17 to −0.45 at Se, from −13.2 to +11.7 at U and from −7.66 to −5.84 at Te.", "Where the asymmetry is near 1, Vzz's sign and axis say little.", "The remaining notes are on the crystal's structure and ground state.", "Learned potentials relaxed some other structures of this formula and put them higher, and DFT didn't calculate them, so one may still be lower.", "The ground state's moments on uranium are the spins alone, without the orbital moments that spin–orbit coupling brings. The real moments on uranium, and their order, may be quite different, and in many such metals they vanish.", "The magnetic order is undecided, since the lowest states are too close to rank with confidence.", "In its magnetic order, a distortion strains the crystal by up to 0.3% and shifts atoms by up to 0.02 Å, which is averaged out in the structure that is given."]}, "run_times": {"this_property": ["r²SCAN+rVV10 single point with electric field gradients, 2 runs (24 atoms, spin-polarised): 7.4 min (144 k-points) and 15 min (288 k-points) on 16 vCPUs (AMD EPYC).", "r²SCAN+rVV10 single point (24 atoms, 144 k-points, spin-polarised): 8.8 min on 16 vCPUs (AMD EPYC).", "Together these used 8.3 vCPU-hours."]}}